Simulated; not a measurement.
{"formula": "Nb2AlC", "space_group": "P6_3/mmc", "property": "relaxed structure and ground state", "method": {"name": "HSEsol", "program": "dft", "in_general": "The crystal is relaxed with density functional theory in a plane-wave PAW code, using HSEsol, a hybrid of PBEsol with a quarter of exact exchange at short range, with spin. DFT starts from a learned potential's guess (PET-MAD or PET-OMat) where that lies near the starting structure, and from the starting structure too where the guess goes far. A few collinear magnetic orders are tried wherever a moment survives, and the relaxation keeps the starting symmetry unless such an order lowers it. All this is at 0 K, for perfectly ordered crystals, without zero-point energy, spin–orbit coupling, a Hubbard U or long-range dispersion forces. Here r²SCAN relaxes each crystal first and searches its magnetic orders. HSEsol then relaxes it again on a coarser k-mesh, and its energy is corrected to the usual mesh by the change that r²SCAN shows between the two. In HSE06, where we tested it, that leaves an error of about 2 meV per atom in an insulator, and up to 20 in a metal. Where both functionals give a crystal no moments and a gap of over 0.15 eV, and r²SCAN shows that the coarser mesh displaces its structure, that is corrected in the same way.", "caveats": ["HSEsol keeps HSE06's screening length, which HSE06's authors chose partly by its agreement with 13 solids' measured band gaps."]}, "notes": ["HSEsol began from r²SCAN's result, and ran on a coarser k-mesh. Its energy is corrected to the usual mesh by the change that r²SCAN shows between the two, which in a metal leaves it uncertain by 5 to 20 meV per atom."], "structure": {"cell": {"a": 3.091, "c": 13.755}, "sites": [["Nb", "4f", "1/3", "2/3", 0.5879], ["Al", "2c", "1/3", "2/3", 0.25], ["C", "2a", 0, 0, 0]], "relaxed_in": "HSEsol", "starting_structure": "a calculated one from the Materials Project", "before_relaxation": {"space_group": "P6_3/mmc", "cell": {"a": 3.123, "c": 13.938}, "sites": [["Nb", "4f", "1/3", "2/3", 0.5897], ["Al", "2c", "1/3", "2/3", 0.25], ["C", "2a", 0, 0, 0]]}}, "values": {"volume_Å3_per_atom": 14.23, "density_g_per_cm3": 6.56, "formation_energy_eV_per_atom": -0.681, "band_gap_eV": 0.0, "magnetic_order": "none"}, "notes_on_the_results": {"notes": ["Relaxed Nb₂AlC: space group P6_3/mmc, 8 atoms in the primitive cell, 14.23 Å³ per atom, 6.56 g/cm³", "Neighbours: Nb has 3 C at 2.16 Å, 3 Al at 2.86 Å and 9 Nb (3 at 3.01 and 6 at 3.09 Å). Al has 6 Nb at 2.86 Å and 6 Al at 3.09 Å [anticuboctahedron]. C has 6 Nb at 2.16 Å [CNb₆ octahedron].", "Formation energy: −0.681 eV per atom, from bcc Nb (space group Im-3m), fcc Al (space group Fm-3m) and graphite (space group P6_3/mmc).", "Magnetism: no moments. No lower state with moments came from a search in r²SCAN, or from a start with high spins in HSEsol.", "r²SCAN had relaxed the crystal to 14.55 Å³ per atom.", "Band gap (HSEsol): none, so it is a metal."]}, "run_times": {"this_calculation": ["r²SCAN single point, 7 runs (8 atoms): from 5 s (363 k-points, light settings) to 13 s (1,024 k-points) on 4 vCPUs, summing to 61 s.", "r²SCAN relaxation (8 atoms, 432 k-points, 4 steps): 6 s on 4 vCPUs (AMD EPYC 9R45).", "HSEsol single point, 3 runs (8 atoms, 128 k-points): from 26 s to 1.8 min (spin-polarised) on 16 vCPUs, summing to 2.9 min.", "HSEsol relaxation (8 atoms, 128 k-points, 6 steps): 2.3 min on 16 vCPUs (AMD EPYC).", "Together these used 86 vCPU-minutes."]}}